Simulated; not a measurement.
{"series": "Exchange of hydroxide, oxide or water for C₄H₆O₆, to give Hf(IV) with 1 × L-tartrate, at a net charge of q", "what_changes": "the net charge q, by protons", "about": "These values are gathered from the members' own records, and the series may have further members that aren't given here. A pair of members is compared in the methods that have both. The methods disagree on it if two put it in opposite orders, each by more than any stated margin, and it's otherwise too close to tell if one is within that margin. Signs are counted likewise. A percentage is null where the mean size is within the margin. Agreement between methods doesn't show that they're right.", "quantities": [{"quantity": "log₁₀ K of exchange, with 12 outer waters", "methods_and_checks": ["Single points in def2-TZVPD and SMD water, with any CCSD(T) in a local approximation (DLPNO) and near its basis limit, on B3LYP-D4's structures and vibrations of the lowest forms that a learned potential proposed, at 25 °C. Any CCSD(T) has ωB97M-V's outer waters. All methods share their arrangements, which scatter by about 6 kJ/mol a solute, so small differences between members may be chance. We found too few measured constants of this sort to check it. As a rough guide, this is the check of our binding constants. Against 553 binding constants that were measured, or follow from measured constants, ωB97M-V's values with 12 outer waters were 2.5 powers of ten off on average (50% of their mean size), with a mean error of +1.8."], "members": [{"member": "q = +2", "note": "[Hf(OH)₂(H₂O)₆]²⁺ + C₄H₆O₆ ⇌ [Hf(C₄H₄O₆)(H₂O)₆]²⁺ + 2 H₂O.", "ωB97M-V": 8.7, "PBE0-D3(BJ)": 9.5, "r²SCAN-D4": 7.5}, {"member": "q = 0", "note": "[Hf(OH)₄(H₂O)₂] + C₄H₆O₆ ⇌ [Hf(C₄H₃O₆)(OH)(H₂O)₄] + H₂O.", "ωB97M-V": 10.5, "PBE0-D3(BJ)": 7.6, "r²SCAN-D4": 8.8}, {"member": "q = −2", "note": "[Hf(OH)₆]²⁻ + C₄H₆O₆ ⇌ [Hf(C₄H₃O₆)(OH)₃(H₂O)]²⁻ + 2 H₂O. Its record lists a doubt.", "ωB97M-V": 16.6, "PBE0-D3(BJ)": 18.1, "r²SCAN-D4": 15.5, "CCSD(T)": 17.3}], "agreement": {"margin": 0.5, "all methods": {"on_each_member's_sign": {"agree": 3, "disagree": 0}, "on_each_pair's_order": {"agree": 2, "disagree": 1}}, "PBE0-D3(BJ) against ωB97M-V": {"on_each_member's_sign": {"agree": 3, "disagree": 0}, "on_each_pair's_order": {"agree": 2, "disagree": 1}, "mean_difference": -0.2, "mean_absolute_difference_as_percent_of_the_mean_size": 14.5, "mean_absolute_difference_in_changes_between_members_as_percent_of_their_mean_size": 55.7}, "r²SCAN-D4 against ωB97M-V": {"on_each_member's_sign": {"agree": 3, "disagree": 0}, "on_each_pair's_order": {"agree": 3, "disagree": 0}, "mean_difference": -1.33, "mean_absolute_difference_as_percent_of_the_mean_size": 11.2, "mean_absolute_difference_in_changes_between_members_as_percent_of_their_mean_size": 7.6}}}, {"quantity": "log₁₀ K of exchange, with no outer waters", "methods_and_checks": ["Single points in def2-TZVPD and SMD water, with any CCSD(T) in a local approximation (DLPNO) and near its basis limit, on B3LYP-D4's structures and vibrations of the lowest forms that a learned potential proposed, at 25 °C. Each species' form was chosen by ωB97M-V, allowing for outer waters, and so needn't be its lowest without them, or in another method. We found too few measured constants of this sort to check it. As a rough guide, this is the check of our binding constants. Against 553 binding constants that were measured, or follow from measured constants, ωB97M-V's values with no outer waters were 9.3 powers of ten off on average (185% of their mean size), with a mean error of +9.3."], "members": [{"member": "q = +2", "note": "[Hf(OH)₂(H₂O)₆]²⁺ + C₄H₆O₆ ⇌ [Hf(C₄H₄O₆)(H₂O)₆]²⁺ + 2 H₂O.", "ωB97M-V": 7.7, "PBE0-D3(BJ)": 8.1, "r²SCAN-D4": 7.0, "LC-ωPBE-D3(BJ)": 8.7}, {"member": "q = 0", "note": "[Hf(OH)₄(H₂O)₂] + C₄H₆O₆ ⇌ [Hf(C₄H₃O₆)(OH)(H₂O)₃] + 2 H₂O.", "ωB97M-V": 10.8, "PBE0-D3(BJ)": 9.7, "r²SCAN-D4": 10.0, "LC-ωPBE-D3(BJ)": 11.0}, {"member": "q = −2", "note": "[Hf(OH)₆]²⁻ + C₄H₆O₆ ⇌ [Hf(C₄H₃O₆)(OH)₃(H₂O)]²⁻ + 2 H₂O. Its record lists a doubt.", "ωB97M-V": 22.8, "PBE0-D3(BJ)": 24.4, "r²SCAN-D4": 23.8, "LC-ωPBE-D3(BJ)": 23.6, "CCSD(T)": 23.4}], "agreement": {"margin": 0.5, "all methods": {"on_each_member's_sign": {"agree": 3, "disagree": 0}, "on_each_pair's_order": {"agree": 3, "disagree": 0}}, "PBE0-D3(BJ) against ωB97M-V": {"on_each_member's_sign": {"agree": 3, "disagree": 0}, "on_each_pair's_order": {"agree": 3, "disagree": 0}, "mean_difference": 0.3, "mean_absolute_difference_as_percent_of_the_mean_size": 7.5, "mean_absolute_difference_in_changes_between_members_as_percent_of_their_mean_size": 17.9}, "r²SCAN-D4 against ωB97M-V": {"on_each_member's_sign": {"agree": 3, "disagree": 0}, "on_each_pair's_order": {"agree": 3, "disagree": 0}, "mean_difference": -0.167, "mean_absolute_difference_as_percent_of_the_mean_size": 6.1, "mean_absolute_difference_in_changes_between_members_as_percent_of_their_mean_size": 11.9}, "LC-ωPBE-D3(BJ) against ωB97M-V": {"on_each_member's_sign": {"agree": 3, "disagree": 0}, "on_each_pair's_order": {"agree": 3, "disagree": 0}, "mean_difference": 0.667, "mean_absolute_difference_as_percent_of_the_mean_size": 4.8, "mean_absolute_difference_in_changes_between_members_as_percent_of_their_mean_size": 5.3}}}, {"quantity": "the product's shortest bond from the centre to that ligand, in Å", "methods_and_checks": ["B3LYP-D4 in C-PCM water, with no outer waters. Each species' form was chosen by ωB97M-V, allowing for outer waters, and so needn't be its lowest without them, or in another method."], "members": [{"member": "q = +2", "note": "In [Hf(C₄H₄O₆)(H₂O)₆]²⁺.", "B3LYP-D4": 2.01}, {"member": "q = 0", "note": "In [Hf(C₄H₃O₆)(OH)(H₂O)₃].", "B3LYP-D4": 2.045}, {"member": "q = −2", "note": "In [Hf(C₄H₃O₆)(OH)₃(H₂O)]²⁻.", "B3LYP-D4": 2.068}]}]}